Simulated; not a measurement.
{"formula": "Si3N4", "space_group": "P6_3/m", "property": "point defect", "of": {"defect": "Y on Si's site"}, "method": {"name": "HSE06 supercell at one k-point, with the atoms relaxed from where r²SCAN left them after a search in PBEsol, and corrected for its size, with r²SCAN's changes of energy in a larger supercell of 168 atoms", "program": "VASP 6.6.1, with our DFT code for the band gap and the permittivities, and pydefect 0.10.1 for the correction", "known_error": "This sort of defect wasn't checked systematically, but donors' levels deeper than 0.1 eV were 0.3 eV from measured ones on average, and anion vacancies' 0.5 eV; those tests had no larger supercell and no relaxation in the hybrid. This method failed a later check on impurities of many sorts, though it would have passed without the cases in Ge. It missed 11 of 52 measured levels, and we allowed at most a fifth. With each missed one put at a band edge, it was off by 17% of the gap on average, and a guess of mid-gap by 24%. That leaves out 54 more, which it hadn't settled or hadn't been run for. Of the 33 in hosts other than Ge it missed 2, and was off by 9%, against that guess's 24%."}, "notes": ["The remaining notes are on the crystal's structure and ground state.", "The gap in r²SCAN is typically 20 to 30% too narrow, by our tests."], "caution": "Some of these results are doubtful; see the notes after them.", "structure": {"cell": {"a": 7.606, "c": 2.906}, "sites": [["Si", "6h", 0.1755, 0.4061, 0.25], ["N", "2c", "1/3", "2/3", 0.25], ["N", "6h", 0.3303, 0.2991, 0.25]], "relaxed_in": "r²SCAN", "starting_structure": "a measured one from the Crystallography Open Database"}, "values": {"host_band_gap_eV": 5.77, "stable_charges": null, "transition_levels": [{"charges": "+1/0", "above_valence_band_eV": null, "below_conduction_band_eV": null}, {"charges": "0/-1", "above_valence_band_eV": 0.65, "below_conduction_band_eV": 5.12}], "capture_of_a_carrier": {"charge_before": 0, "captures": "electron", "zero_phonon_line_eV": 5.12, "relaxation_energy_eV": 2.06, "mean_phonon_energy_meV": null, "huang_rhys_factor": null, "classical_barrier_to_nonradiative_capture_eV": null, "emission_peak_if_radiative_eV": 3.06, "emission_width_at_300_K_eV": 0.93}}, "ground_state": {"method": "r²SCAN", "program": "our DFT code", "energy_above_hull_meV_per_atom": 0, "magnetic_order": "none"}, "notes_on_the_results": {"notes": ["Charges from +3 to −1 were calculated, in a supercell of 84 atoms whose images lie 9.6 Å apart. There, at one mean-value k-point, away from Γ, VASP relaxed 32 defect structures with PBEsol, and then, with r²SCAN, the best at each charge that the defect held. A relaxation stops, often at its first step in the second functional, once it is predicted to gain under 4 meV more in the first or 8 meV in the second, and that gain is counted. One that runs out of steps may have up to 50 meV left. The size correction (after Kumagai and Oba) uses a static permittivity of 7.7.", "VASP then relaxed the perfect cell and five of the defect's structures in HSE06, on the same lattice. The perfect cell's atoms hardly moved. The valence-band top is the perfect cell's highest level, moved by r²SCAN's step from its k-point to the true top, and the gap of 5.8 eV is HSE06's by our DFT code.", "The study in r²SCAN has these doubts. At a charge of +2 the last hole lies on the host, is repelled by the defect, and is bound by less than the valence-band top moves from r²SCAN to HSE06, so that charge isn't counted. At a charge of +1, but for the move of the valence-band top to HSE06's, holes are bound hardly more deeply than in the perfect crystal, if at all, and may lie on the host. So that charge isn't counted. Whether a charge more positive than 0 is stable isn't known, since that turns on an energy that this method can't give. The hybrid started only from its structures, so a level beside a charge of +1 isn't settled here either.", "With r²SCAN, VASP also relaxed the states that are stable or nearly so in a larger supercell, of 168 atoms whose images lie 13.2 Å apart, and corrected them likewise. That changed their energies by +0.10 eV at +1, +0.05 eV at 0 and −0.08 eV at −1. HSE06 wasn't run in that cell, and its energies at those charges are given the same changes. A still larger cell might move a level by up to as much again, either way.", "Not every state passed its checks in the larger supercell: at a charge of +2, a carrier that was held in the first cell didn't stay localised there. So that cell gives no settled energy at a charge of +2. Any figure for that charge is only rough, and takes its change from the nearest states that passed, as +0.10 eV at +2.", "As the Fermi level rises through the gap, the defect's charge seems to go from +1 to 0, then −1. (+1/0) isn't settled, and came out 0.39 eV above the valence-band top and 5.38 eV below the conduction-band bottom. (0/−1) lies 0.65 eV above the valence-band top and 5.12 eV below the conduction-band bottom.", "At a charge of −1, it has 4 N at 2.09 to 2.12 Å, where Si had 4 N at 1.73 Å. At a charge of 0, with one unpaired electron and 75% of the atoms' spin on one N, it has 4 N at 2.17 to 2.42 Å, where Si had 4 N at 1.73 Å (of which 1 N is now 3.90 Å away), and lies 2.1 Å off the site. At a charge of +1, with two unpaired electrons and 70% of the atoms' spin on one N, it has 4 N at 2.19 to 2.41 Å, where Si had 4 N at 1.73 Å (of which 1 N is now 4.07 Å away), and lies 2.1 Å off the site.", "The defect's own relaxation in HSE06 gained 0.04 eV at +3, 0.12 eV at +2, 0.03 eV at +1, 0.01 eV at 0 and 0.01 eV at −1.", "At a charge of 0 the defect can capture an electron from the conduction-band bottom, which frees 5.12 eV. The atoms then rearrange, by 19.8 amu^½ Å in mass-weighted distance, and give 2.06 eV to phonons, so the emission peaks at 3.06 eV. Of that relaxation, 0.34 eV is the correction for the cell's size, mostly for the ions' polarisation beyond it. The motion and its forces are only those within the cell. An atom moves by 1.5 Å or more, so that distance is too long if a like site lies nearer. By the forces that set off that motion, the phonons' mean energy is 63 meV, and so the Huang–Rhys factor is 33. That makes the band 0.85 eV wide at half its height in the cold, and 0.93 eV at 300 K. The two states' parabolas cross 1.1 eV up, which is the classical barrier to capture without light. Any error in HSE06's gap passes into these energies. One pair of parabolas doesn't describe so long a move, so the phonons' energy, the Huang–Rhys factor and the barrier can't be trusted. In our one test, HSE06 put the emission of C in GaN 0.6 eV too low.", "Each charge's spin was chosen at a k-point that splits degenerate levels, and in PBEsol unless another came close there, so a higher one may be the true one. At a charge of 0 and +1 it has moved so far that it is really an interstitial beside a vacancy. Only the nearest neighbours are listed, so longer bonds may be left out.", "HSE06 often makes so wide a gap too narrow, by a few tenths of an eV or, in the widest, by over 2 eV, so levels may lie further from one edge or both than is given, and one just inside the true gap may be missed."]}, "run_times": {"this_property": ["Our DFT code, r²SCAN single point (14 atoms, 72 k-points): 5 s on 4 vCPUs (AMD EPYC).", "Our DFT code, HSE06 single point with band energies (14 atoms, 63 k-points, bands at 6 k-points): 34 s on 16 vCPUs (AMD EPYC).", "Our DFT code, r²SCAN single point with band energies (14 atoms, 160 k-points, bands at 4 k-points): 6 s on 4 vCPUs (AMD EPYC).", "Our DFT code, r²SCAN DFPT Γ-point phonons, permittivity and Born charges with their ground state (14 atoms, 72 k-points, further k-points of its own for the field's response): 18 s on 16 vCPUs (AMD EPYC).", "pydefect, finite-size charge corrections, 41 runs: 2 to 3 s each on 4 vCPUs, summing to 85 s.", "Its runs, timed or not, include those on the perfect crystal, and the semilocal search for the defect's structures."]}}